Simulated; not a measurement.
{"formula": "CuAu6Zn", "space_group": "P4/mmm", "property": "orbital make-up of the electronic states", "method": {"name": "r²SCAN, with Löwdin's projections of the states", "program": "our DFT code", "known_error": "In our tests on 61 crystals, our DFT code and VASP agreed within 0.05 eV on a centre and 1 point on a share nine times in ten, but another choice of orbitals often changes a share by 10 to 60% of itself, and typically moves a centre by 0.1 eV, or by 0.3 for an early metal's d and 0.7 for a metal's p."}, "notes": ["Our DFT code projects the states on free atoms' orbitals, made orthogonal by Löwdin's method, and our own script averages over energy, so counts and shares are approximate.", "A shell's centre is the mean energy of the middle 80% of its filled states, over all its element's atoms, and its marks are the means around their 10% and 90% points. Its count includes its share of the bonds, so a formally empty shell has one too.", "In our tests against measurement (in arXiv:1505.05245 and arXiv:2007.11150), r²SCAN put the d states of Zn and Cd 1.6 to 3.2 eV too high.", "Energies are from the Fermi level, and states are counted down to −12 eV, or −17 for Zn 3d. A shell may have gaps between its marks, so its centre is a mean and needn't be a level. Weight in a distant band can pull a mark far out, and the centre too.", "Densities of states are of both spins, and are converged to about 5%, except beside narrow peaks and in dips. Those at the Fermi level are averaged over about 0.1 eV, so beside a steep edge they take in its tail.", "These states are calculated without spin–orbit coupling, which would split Au 5d."], "caution": "Some of these results are doubtful; see the notes after them.", "values": {"filled_shells": {"Cu 3d": {"electrons_per_atom": 9.8, "centre_eV": -2.32, "lower_mark_eV": -4.0, "upper_mark_eV": -1.7}, "Au 5d": {"electrons_per_atom": 9.8, "centre_eV": -4.76, "lower_mark_eV": -6.7, "upper_mark_eV": -2.7}, "Zn 3d": {"electrons_per_atom": 10.0, "centre_eV": -7.88, "lower_mark_eV": -8.1, "upper_mark_eV": -6.8}}, "states_at_the_fermi_level_per_eV_per_atom": 0.29, "mean_states_per_eV_per_atom_in_ranges_from_the_fermi_level": {"−1.5 to 0 eV": 0.27, "−0.3 to 0 eV": 0.28, "0 to 0.3 eV": 0.3, "0 to 1.5 eV": 0.27}, "shares_at_the_fermi_level_percent": {"Au 5d": 26, "Cu 3d": 3, "the rest": 71}, "states_at_the_fermi_level_per_eV_per_atom_of_its_element": {"Cu 3d": 0.071, "Au 5d": 0.098, "Zn 3d": 0.003}}, "structure": {"cell": {"a": 5.713, "c": 4.014}, "sites": [["Cu", "1a", 0, 0, 0], ["Au", "2f", 0, 0.5, 0], ["Au", "4k", 0.2488, 0.2488, 0.5], ["Zn", "1c", 0.5, 0.5, 0]], "relaxed_in": "r²SCAN", "starting_structure": "a calculated one from the Alexandria database"}, "ground_state": {"method": "r²SCAN", "program": "our DFT code", "energy_above_hull_meV_per_atom": 18, "magnetic_order": "none"}, "notes_on_the_results": {"notes": ["Within 1.5 eV of the Fermi level the density of states, per eV and atom and averaged over about 0.1 eV, is highest (0.41) at −1.25 eV. Within 1.5 eV of the Fermi level it is lowest (0.16) at −0.75 eV.", "The rest of the states lies in shells that aren't named, such as most elements' outer s, or in no orbital, as between the atoms. At the Fermi level it is so large that the named shells are a poor description. Most metals' empty p shells aren't projected on, so their neighbours' counts and shares take in part of that weight."]}, "run_times": {"this_property": ["Our DFT code, r²SCAN single point with density of states (8 atoms, 324 k-points, 2,304-point k-mesh for the density of states): 18 s on 16 vCPUs (AMD EPYC)."]}}